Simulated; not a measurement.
{"material": "amorphous SiO₂/largely crystalline HfO₂ with an oxide layer of 75% Tl and 25% Ti", "family": "dipole layers between amorphous silica and largely crystalline hafnia", "design": {"dopant": "Tl", "codopant": "Ti", "share": 25}, "added_cations_1e14_per_cm2": {"Ti": 1.81, "Tl": 5.44}, "method": "Learned potentials made this structure. NEP89 quenched the two films, and PET-MAD relaxed them, and then, with every mass set to 25 u, melted the middle of the stack at 5000 K, held it at 3200 K for 4.5 ps, cooled it to 1400 K in 9 ps and then to 100 K, and relaxed it. r²SCAN at 500 eV (PAW, Γ point, dipole correction) then relaxed it for up to 12 steps, towards 0.12 eV/Å. Atoms tagged 0 stayed where the potentials put them, and those tagged 2 moved as one body. The undoped stacks' and crystalline oxides' values were calculated beforehand in the DFT code, with the same PAW files. A threshold shift is the vacuum step of a blank, which is the same stack with a layer of HfO₂, less this stack's.", "check_against_measurements": "This method missed its check: for six elements, differences between mean shifts were 0.32 V off, where 0.25 was allowed and predicting no change gives 0.44. That supports a large change's direction, and not its size. The other quantities are unchecked. Measured with Ti alone, in other stacks: about +0.25 V for 1 nm of its oxide (Maeng et al., Applied Physics Letters 96, 082905, 2010). No measured shift was compared for Tl.", "limits": "There is no silicon channel, gate metal or fixed charge, and the layer was put at the interface by hand. The potentials have no explicit long-range electrostatics. PET-MAD's energies favour large dipoles more than r²SCAN's do, so it probably exaggerates differences between layers. The slab's free faces can set its gap. The melt's height is fixed by an assumed volume for each oxide, which the added thickness mostly repeats.", "note": "This is one small glass. Its step scatters from glass to glass by 0.6 to 1.2 V, depending on the layer, so only the mean of many is a prediction. A state's shares are as the DFT code divides it among the atoms, and another division would give other shares.", "zero_of_the_shifts": "The blank only adds HfO₂ to HfO₂, which should shift nothing, yet its vacuum step lies 0.26 ± 0.05 V from that of the stack with no layer, for an unknown cause. So the zero of these shifts is unsure by about that much, and those from the blank were mostly more negative than the measured ones.", "threshold_shift_of_all_cells_V": {"mean": -0.962, "standard_error": 0.072, "cells": 125, "mean_from_the_stack_with_no_layer": -0.69}, "r2SCAN": {"vacuum_step_hafnia_less_silica_eV": -1.541, "slab_gap_eV": 2.619, "highest_filled_state_shares": {"O": 0.72, "Si": 0.05, "Hf": 0.0, "Tl": 0.23, "Ti": 0.0}, "lowest_empty_state_shares": {"O": 0.21, "Si": 0.0, "Hf": 0.04, "Tl": 0.01, "Ti": 0.74}, "threshold_shift_V": -0.139, "largest_force_left_eV_per_angstrom": 0.111, "dopants": {"Ti": {"effective_coordination_number": 4.2, "oxygen_bond_angstrom": 1.855, "share_of_its_oxygens_on_Si": 0.25, "share_of_its_oxygens_on_Hf": 0.75}, "Tl": {"effective_coordination_number": 2.64, "oxygen_bond_angstrom": 2.575, "share_of_its_oxygens_on_Si": 0.71, "share_of_its_oxygens_on_Hf": 0.35}}, "Si_O_Si_bridges": 43, "oxygens_on_one_Si": 10, "O_O_bonds": 0}, "structure_from_the_learned_potentials": {"cell_angstrom": [10.5, 10.5, 29.0], "elements": "O O Si O O Si O Si Si O O O Si O O O O O O O O O O Si O O O O O Si Si O Si Si O O O O Si O O O O Si Si O Si Si Si O O Si Si O Si O O O Si O O O Si O Si O O Si O O O Si O O Hf O O O Hf O Hf O O O O O O Hf O O Hf O O O O O Hf O Hf O Hf O Hf O Hf Hf O Hf Hf Hf O Hf O O Hf O O Hf O Hf O Hf O O O O O O O O Hf Hf O Hf O O O O Hf O Hf O O O Tl Tl Ti Tl Tl Tl O O O O O O Ti O Tl", "tags": "101110010000011110111100011001100101111000100010100000101101001000011010121221211211122112111121122211222212222121212122112212211112111222211212111111111111111", "positions_angstrom": [[6.596, 0.142, 12.848], [4.267, 9.809, 8.677], [2.006, 2.598, 10.19], [2.905, 3.904, 13.992], [2.628, 5.482, 11.803], [1.011, 0.326, 6.63], [6.202, 9.382, 6.757], [6.373, 1.53, 12.029], [4.406, 6.244, 7.098], [1.91, 1.123, 5.528], [3.037, 5.492, 7.489], [6.726, 3.792, 5.069], [10.164, 8.204, 6.517], [1.164, 6.521, 9.8], [0.92, 1.359, 9.905], [1.437, 7.772, 12.128], [7.776, 2.486, 11.77], [7.624, 4.59, 7.487], [2.473, 9.758, 10.411], [5.186, 2.351, 12.654], [2.052, 2.959, 11.754], [3.251, 1.633, 9.712], [8.337, 10.475, 7.747], [10.288, 6.881, 9.058], [7.386, 8.302, 8.796], [1.85, 3.881, 9.231], [7.641, 8.804, 11.356], [5.408, 3.419, 7.351], [9.9, 5.67, 8.052], [3.916, 9.016, 10.124], [6.672, 7.859, 14.787], [10.489, 1.35, 7.335], [3.357, 1.663, 6.055], [2.161, 6.864, 11.037], [8.288, 2.269, 6.415], [2.136, 5.916, 15.415], [0.382, 8.433, 15.278], [2.771, 3.609, 16.749], [7.636, 7.579, 10.238], [9.252, 4.658, 5.565], [2.946, 2.609, 7.336], [0.332, 9.541, 5.904], [5.014, 9.36, 11.236], [2.288, 4.052, 7.664], [7.985, 3.82, 6.097], [8.599, 2.178, 9.051], [7.436, 2.418, 10.136], [4.647, 9.438, 7.136], [2.176, 0.426, 9.329], [0.233, 6.815, 5.882], [1.908, 10.267, 7.854], [6.268, 4.406, 8.34], [8.918, 1.454, 7.654], [4.84, 5.424, 5.733], [3.099, 4.595, 15.478], [10.433, 8.205, 8.131], [3.519, 7.458, 10.28], [6.589, 3.756, 9.761], [7.622, 9.087, 7.41], [6.664, 6.452, 10.675], [4.16, 0.255, 6.283], [5.475, 5.844, 8.307], [1.94, 4.311, 12.71], [4.175, 7.852, 6.889], [10.364, 5.351, 6.52], [8.543, 8.26, 6.358], [1.026, 4.237, 6.663], [6.318, 9.178, 12.193], [5.418, 9.533, 18.295], [4.233, 2.712, 5.139], [6.365, 1.208, 10.38], [5.255, 3.833, 5.754], [8.59, 4.421, 16.733], [6.633, 0.779, 23.871], [9.339, 3.971, 18.686], [6.636, 4.278, 23.881], [1.382, 0.776, 23.871], [5.415, 2.738, 18.118], [2.677, 9.519, 23.502], [5.706, 8.037, 16.044], [6.639, 9.41, 19.829], [9.403, 2.526, 22.112], [2.676, 0.861, 19.395], [0.316, 2.52, 18.223], [7.924, 4.152, 20.082], [9.074, 7.778, 23.923], [6.681, 6.025, 21.919], [6.935, 5.992, 19.893], [3.089, 8.587, 16.882], [6.678, 9.528, 21.914], [1.921, 6.196, 19.704], [0.2, 0.76, 20.252], [4.598, 4.989, 15.948], [5.442, 4.397, 20.207], [6.682, 2.535, 21.917], [0.692, 6.576, 18.113], [4.287, 4.378, 17.932], [1.43, 6.022, 21.919], [2.68, 2.522, 23.505], [6.634, 7.78, 23.872], [6.531, 2.62, 19.746], [0.25, 4.303, 20.179], [7.929, 9.525, 23.498], [4.15, 9.521, 22.112], [0.016, 0.776, 22.398], [7.93, 2.524, 23.502], [5.514, 7.627, 20.111], [7.93, 6.025, 23.504], [2.678, 6.02, 23.507], [0.015, 7.775, 22.398], [3.823, 7.772, 23.929], [9.481, 7.906, 18.901], [3.828, 4.271, 23.931], [7.986, 7.761, 20.219], [5.264, 7.773, 22.401], [0.352, 7.746, 20.353], [4.152, 6.023, 22.118], [9.715, 0.728, 18.332], [1.381, 7.772, 23.874], [0.018, 4.276, 22.402], [9.452, 0.328, 16.374], [1.733, 9.633, 19.833], [9.074, 0.773, 23.922], [9.401, 9.526, 22.106], [6.145, 5.963, 17.918], [3.822, 0.767, 23.925], [1.432, 2.532, 21.918], [8.739, 7.743, 16.924], [2.775, 4.163, 19.484], [8.391, 9.795, 18.878], [4.694, 7.789, 17.755], [5.269, 4.275, 22.405], [5.933, 8.087, 13.347], [1.626, 2.559, 19.781], [0.442, 9.412, 18.254], [4.154, 2.525, 22.118], [1.428, 9.523, 21.915], [9.077, 4.274, 23.925], [5.263, 0.773, 22.399], [8.275, 2.133, 18.702], [1.6, 7.42, 16.507], [1.385, 4.275, 23.88], [5.868, 0.78, 20.316], [9.402, 6.025, 22.115], [0.411, 9.832, 12.325], [9.379, 2.939, 14.27], [7.747, 5.978, 16.789], [3.406, 1.188, 13.441], [9.766, 6.638, 13.0], [5.669, 5.211, 12.431], [2.832, 8.012, 19.8], [8.661, 5.99, 18.641], [0.427, 4.518, 13.139], [7.92, 8.932, 14.668], [7.346, 6.369, 15.017], [3.364, 6.227, 18.171], [9.298, 9.13, 15.802], [9.211, 7.109, 10.222], [4.078, 0.787, 17.02]]}, "structure_after_r2SCAN": {"cell_angstrom": [10.5, 10.5, 29.0], "elements": "O O Si O O Si O Si Si O O O Si O O O O O O O O O O Si O O O O O Si Si O Si Si O O O O Si O O O O Si Si O Si Si Si O O Si Si O Si O O O Si O O O Si O Si O O Si O O O Si O O Hf O O O Hf O Hf O O O O O O Hf O O Hf O O O O O Hf O Hf O Hf O Hf O Hf Hf O Hf Hf Hf O Hf O O Hf O O Hf O Hf O Hf O O O O O O O O Hf Hf O Hf O O O O Hf O Hf O O O Tl Tl Ti Tl Tl Tl O O O O O O Ti O Tl", "tags": "101110010000011110111100011001100101111000100010100000101101001000011010121221211211122112111121122211222212222121212122112212211112111222211212111111111111111", "positions_angstrom": [[6.549, 0.233, 12.829], [4.267, 9.809, 8.677], [2.031, 2.612, 10.203], [2.92, 4.056, 14.006], [2.682, 5.509, 11.759], [1.011, 0.326, 6.63], [6.202, 9.382, 6.757], [6.366, 1.628, 12.026], [4.406, 6.244, 7.098], [1.91, 1.123, 5.528], [3.037, 5.492, 7.489], [6.726, 3.792, 5.069], [10.164, 8.204, 6.517], [1.171, 6.528, 9.788], [0.936, 1.38, 9.92], [1.49, 7.802, 12.094], [7.804, 2.519, 11.752], [7.624, 4.59, 7.487], [2.476, 9.777, 10.406], [5.224, 2.494, 12.671], [2.103, 2.993, 11.765], [3.268, 1.646, 9.706], [8.337, 10.475, 7.747], [10.288, 6.881, 9.058], [7.386, 8.302, 8.796], [1.864, 3.886, 9.234], [7.659, 8.907, 11.32], [5.408, 3.419, 7.351], [9.9, 5.67, 8.052], [3.916, 9.036, 10.119], [6.783, 8.131, 14.762], [10.489, 1.35, 7.335], [3.357, 1.663, 6.055], [2.192, 6.88, 11.001], [8.288, 2.269, 6.415], [2.172, 6.153, 15.354], [0.514, 8.76, 15.226], [2.83, 3.909, 16.77], [7.646, 7.634, 10.257], [9.252, 4.658, 5.565], [2.946, 2.609, 7.336], [0.332, 9.541, 5.904], [5.006, 9.394, 11.227], [2.288, 4.052, 7.664], [7.985, 3.82, 6.097], [8.599, 2.178, 9.051], [7.441, 2.45, 10.13], [4.647, 9.438, 7.136], [2.183, 0.447, 9.326], [0.233, 6.815, 5.882], [1.908, 10.267, 7.854], [6.268, 4.406, 8.34], [8.918, 1.454, 7.654], [4.84, 5.424, 5.733], [3.137, 4.833, 15.451], [10.433, 8.205, 8.131], [3.535, 7.475, 10.227], [6.616, 3.802, 9.769], [7.622, 9.087, 7.41], [6.653, 6.546, 10.748], [4.16, 0.255, 6.283], [5.475, 5.844, 8.307], [1.972, 4.37, 12.687], [4.175, 7.852, 6.889], [10.364, 5.351, 6.52], [8.543, 8.26, 6.358], [1.026, 4.237, 6.663], [6.33, 9.271, 12.154], [5.504, 9.924, 18.235], [4.233, 2.712, 5.139], [6.325, 1.285, 10.384], [5.255, 3.833, 5.754], [8.702, 4.762, 16.711], [6.724, 1.176, 23.81], [9.426, 4.34, 18.654], [6.727, 4.675, 23.82], [1.473, 1.174, 23.81], [5.509, 3.112, 18.064], [2.768, 9.916, 23.441], [5.854, 8.395, 16.027], [6.726, 9.809, 19.767], [9.494, 2.923, 22.051], [2.776, 1.256, 19.377], [0.391, 2.895, 18.167], [8.005, 4.544, 20.037], [9.165, 8.175, 23.862], [6.772, 6.422, 21.858], [7.019, 6.38, 19.835], [3.205, 8.908, 16.755], [6.769, 9.925, 21.853], [2.003, 6.581, 19.641], [0.287, 1.154, 20.187], [4.64, 5.261, 15.88], [5.524, 4.789, 20.141], [6.773, 2.932, 21.856], [0.778, 6.97, 18.055], [4.37, 4.743, 17.895], [1.521, 6.42, 21.858], [2.771, 2.919, 23.444], [6.725, 8.177, 23.811], [6.623, 3.003, 19.689], [0.34, 4.699, 20.128], [8.02, 9.922, 23.436], [4.241, 9.918, 22.051], [0.107, 1.173, 22.336], [8.021, 2.921, 23.44], [5.597, 8.018, 20.047], [8.021, 6.422, 23.443], [2.769, 6.417, 23.446], [0.106, 8.172, 22.337], [3.914, 8.169, 23.868], [9.57, 8.3, 18.838], [3.919, 4.668, 23.87], [8.065, 8.154, 20.147], [5.355, 8.17, 22.34], [0.441, 8.143, 20.291], [4.243, 6.42, 22.057], [9.795, 1.104, 18.24], [1.472, 8.169, 23.813], [0.11, 4.673, 22.341], [9.502, 0.652, 16.294], [1.812, 10.028, 19.775], [9.165, 1.17, 23.861], [9.492, 9.924, 22.045], [6.231, 6.329, 17.861], [3.913, 1.164, 23.864], [1.523, 2.929, 21.857], [8.838, 8.108, 16.86], [2.857, 4.548, 19.446], [8.481, 10.188, 18.825], [4.779, 8.171, 17.719], [5.36, 4.672, 22.344], [5.984, 8.213, 13.345], [1.704, 2.939, 19.718], [0.53, 9.811, 18.2], [4.245, 2.922, 22.057], [1.519, 9.92, 21.854], [9.168, 4.671, 23.864], [5.354, 1.17, 22.338], [8.361, 2.506, 18.666], [1.731, 7.707, 16.43], [1.476, 4.672, 23.818], [5.956, 1.172, 20.256], [9.493, 6.422, 22.054], [0.526, 9.911, 12.343], [9.259, 3.205, 14.236], [7.859, 6.316, 16.77], [3.457, 1.324, 13.533], [9.859, 6.746, 13.021], [5.679, 5.315, 12.516], [2.917, 8.41, 19.694], [8.762, 6.37, 18.604], [0.454, 4.589, 13.076], [8.038, 9.183, 14.556], [7.44, 6.644, 15.004], [3.43, 6.598, 18.087], [9.407, 9.448, 15.705], [9.209, 7.12, 10.224], [4.189, 1.178, 16.967]]}, "run_times": ["melt and quench of 2 cells with the learned potential PET-MAD, 64 runs (159 atoms): 1,997 to 5,311 s each on 4 vCPUs (AMD EPYC, Intel Xeon).", "r²SCAN relaxation, 125 runs (159 atoms): 112 to 1,273 s each on 16 vCPUs (AMD EPYC, Intel Xeon).", "HSE06 single point, 4 runs (159 atoms): 459 to 720 s each on 16 vCPUs (AMD EPYC)."]}